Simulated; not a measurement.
{"formula": "I", "space_group": "Cmce", "property": "relaxed structure and ground state", "method": {"name": "rVV10", "program": "VASP 6.6.1", "in_general": "The crystal is relaxed with density functional theory in VASP, a plane-wave PAW code, using rVV10, a nonlocal van der Waals functional, with spin. DFT starts from a learned potential's guess (PET-MAD or PET-OMat) where that lies near the starting structure, and from the starting structure too where the guess goes far. A few collinear magnetic orders are tried wherever a moment survives, and the relaxation keeps the starting symmetry unless such an order lowers it. All this is at 0 K, for perfectly ordered crystals, without zero-point energy, spin–orbit coupling or a Hubbard U. VASP gives the energies, forces and stresses, and our own optimiser moves the atoms and the cell, with the stress corrected for the finite cutoff.", "caveats": ["Spin–orbit coupling, which is left out, may narrow this gap. In our tests on 207 iodides, pooled over methods from PBE and r²SCAN to hybrids and G₀W₀, it took 0.2 eV off the gap in the median, and up to 0.5."]}, "values": {"volume_Å3_per_atom": 41.47, "density_g_per_cm3": 5.08, "formation_energy_eV_per_atom": 0.0, "band_gap_eV": 0.74, "least_direct_gap_eV": 1.05, "magnetic_order": "none"}, "structure": {"cell": {"a": 7.384, "b": 4.598, "c": 9.772}, "sites": [["I", "8f", 0, 0.1722, 0.1222]], "relaxed_in": "rVV10", "starting_structure": "a measured one from the Crystallography Open Database", "before_relaxation": {"space_group": "Cmce", "cell": {"a": 7.255, "b": 4.795, "c": 9.78}, "sites": [["I", "8f", 0, 0.15, 0.117]]}}, "measured": ["Measured at an unlisted temperature: a = 7.255 Å, b = 4.795 Å and c = 9.780 Å (Harris et al., Journal of the American Chemical Society, 1928; COD 1010091). Cells that old were often given in kX units, and so may be 0.2% too short. The relaxed volume is 2.5% smaller. In the measured cell, the relaxed fractional coordinates put every atom within 0.12 Å of its measured place."], "notes_on_the_results": {"notes": ["Relaxed I: space group Cmce, 4 atoms in the primitive cell, 41.47 Å³ per atom, 5.08 g/cm³", "Neighbours: I has 3 I (1 at 2.87 and 2 at 3.39 Å).", "The strongest bonds, judged by their lengths, form separate I₂ groups, and the shortest contact between those is I–I at 3.39 Å.", "Formation energy: 0.000 eV per atom, from solid I₂ (space group Cmce).", "Magnetism: no moments survive from a start with parallel spins.", "Band gap (rVV10): 0.74 eV, indirect, from the zone-boundary point k = (0.5, 0.5, 0.5) to a point near k = (0.99, 0.13, 0.03). The least direct gap is 1.05 eV, at a point near k = (0, 0.17, 0). Spin–orbit coupling, which is left out, may narrow this gap. In our tests on 207 iodides, pooled over methods from PBE and r²SCAN to hybrids and G₀W₀, it took 0.2 eV off the gap in the median, and up to 0.5. Here k is in the reciprocal axes of the conventional cell."]}, "run_times": {"this_calculation": ["VASP, rVV10 single point (4 atoms, 32 k-points, spin-polarised, light settings): 17 s on 16 vCPUs (AMD EPYC).", "The learned potential PET-OMat, finite-difference Hessian to precondition DFT's relaxation, 2 runs (4 atoms): 9 s each on 4 vCPUs (AMD EPYC).", "VASP, rVV10 relaxation, 2 runs (4 atoms): 96 s (75 k-points, 5 steps) and 1.8 min (147 k-points, 4 steps) on 16 vCPUs.", "VASP, rVV10 single point with band energies (4 atoms, 147 k-points, bands at 352 k-points): 88 s on 16 vCPUs (AMD EPYC).", "Together these used 84 vCPU-minutes."]}}